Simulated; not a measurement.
{"formula": "RhSbO4", "space_group": "Pnc2", "property": "electric field gradients and quadrupole couplings", "method": {"name": "r²SCAN", "program": "dft", "known_error": "In our tests on 74 crystals, 83 quadrupole couplings of various elements lay typically 10% from the measured ones, and within 25% four times in five, though small ones can be far off."}, "notes": ["The gradients are for atoms at rest. Vzz is the tensor's principal value of largest size. A coupling is the size of eQVzz/h, for the isotope's tabulated quadrupole moment Q (Stone, IAEA, INDC(NDS)-0833, 2021). A site's number counts its element's sites in the structure's order.", "Spin–orbit coupling is left out, which can move the gradients at and beside Sb. In our tests it moved some heavy elements' by next to nothing, and Bi's in Bi₂Se₃ by over half."], "caution": "The crystal's structure or ground state is in some doubt; see the notes after the results.", "values": {"sites": {"Rh": {"Vzz_1e21_V_per_m2": 5.21, "asymmetry": 0.0}, "Sb": {"Vzz_1e21_V_per_m2": -9.21, "asymmetry": 0.26, "Vzz_axis": "towards a neighbouring O", "isotope": "121Sb", "quadrupole_coupling_size_MHz": 121, "highest_NQR_line_MHz": 35.8}, "O1": {"Vzz_1e21_V_per_m2": -13.9, "asymmetry": 0.21, "isotope": "17O", "quadrupole_coupling_size_MHz": 8.62, "highest_NQR_line_MHz": 2.57}, "O2": {"Vzz_1e21_V_per_m2": -13.3, "asymmetry": 0.45, "isotope": "17O", "quadrupole_coupling_size_MHz": 8.24, "highest_NQR_line_MHz": 2.39}}}, "structure": {"cell": {"a": 5.131, "b": 4.571, "c": 5.627}, "sites": [["Rh", "2a", 0, 0, 0], ["Sb", "2b", 0.5, 0, 0.3068], ["O", "4c", 0.1824, 0.2358, 0.2519], ["O", "4c", 0.3333, 0.7335, 0.5382]], "relaxed_in": "r²SCAN", "starting_structure": "a calculated one from the Alexandria database"}, "ground_state": {"method": "r²SCAN", "program": "dft", "energy_above_hull_meV_per_atom": 20, "magnetic_order": "none"}, "notes_on_the_results": {"notes": ["By Löwdin's projections, Sb's p orbital along the axis of Vzz holds 0.58 electrons, and the two across it 0.58 each on average. These counts move charge from anions to cations, so they compare only between sites with like neighbours, and to about 0.03 electron. In our tests an imbalance of under 0.2 electron followed the gradient poorly.", "The remaining notes are on the crystal's structure and ground state.", "The crystal lies 20 meV per atom above another structure of this formula, one from the Materials Project in space group I4_1md.", "In our tests on compounds of Rh, Ir, Pd, Pt or Au with oxygen or a halogen, so narrow a gap in r²SCAN was typically 45 to 65% narrower than HSE06's, which may itself be too wide."]}, "run_times": {"this_property": ["r²SCAN single point with electric field gradients (12 atoms, 300 k-points): 21 s on 4 vCPUs (AMD EPYC).", "r²SCAN single point (12 atoms, 300 k-points): 26 s on 4 vCPUs (AMD EPYC).", "Together these used 3.1 vCPU-minutes."]}}